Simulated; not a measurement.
{"formula": "KSrMoCl6", "space_group": "P-31c", "property": "relaxed structure and formation energy", "method": {"name": "r²SCAN+U+rVV10 (U = 2.7 eV on Mo)", "program": "dft", "known_error": "On oxides and halides with a U in our tests, it missed measured formation enthalpies by 0.03 eV per atom and volumes by 2% on average. Its competing phases and elements may have used any of our builds. Put on one zero, their energies agreed within 0.13 meV per atom in nine of ten, but about one magnetic run in fifty ended in another state."}, "notes": ["A learned potential took the relaxation's first steps, and DFT finished it. No distortion of lower symmetry was looked for, except any that an order of spins or orbitals brings, so the crystal may be unstable against one.", "The hull is built from a list of measured and predicted phases of these elements, in the same method. Most of those were relaxed by a learned potential and then loosely by DFT, which in a few left the potential's cell as it was.", "The energies of the metals with a U, and of O₂, F₂ and Cl₂, each have a shift that is fitted to measured formation enthalpies.", "The formation energy is relative to bcc K, fcc Sr (ferromagnetic in r²SCAN+rVV10, unlike the real metal; the moments lower that metal by about 8 meV per Sr atom), Mo's fitted energy and Cl₂'s fitted energy.", "Our list of phases has no other structure of this formula, so none was compared.", "r²SCAN+U+rVV10 can choose the wrong magnetic order, or give one to a crystal that really has none."], "caution": "Some of these results are doubtful; see the notes after them.", "values": {"formation_energy_eV_per_atom": -2.009, "energy_above_hull_meV_per_atom": 42, "band_gap_eV": 3.92, "gap_is_direct": true, "least_direct_gap_eV": 3.92, "density_g_per_cm3": 2.69, "volume_Å3_per_atom": 29.87, "magnetic_order": "ferromagnetic", "kind_of_order_is_decided_in_this_method": false, "net_moment_μB_per_formula_unit": 3.0, "dimensions_of_bonding": 3, "is_polar": false, "nearest_neighbours_Å": {"Mo–Cl": 2.48, "Sr–Cl": 2.89, "K–Cl": 3.08}, "neighbours": {"K": "6 Cl at 3.08 Å [KCl₆ octahedron, angles 87 to 93°]", "Sr": "6 Cl at 2.89 Å [SrCl₆ octahedron, angles 74 to 97°]", "Mo": "6 Cl at 2.48 Å [MoCl₆ octahedron]", "Cl": "1 Mo at 2.48 Å, 1 Sr at 2.89 Å and 1 K at 3.08 Å"}, "lowest_mixture_of_other_formulas": [{"formula": "K3MoCl6", "space_group": "P2_1/c", "share_of_atoms": 0.37, "formation_energy_eV_per_atom": -1.921, "structure_is_from": "the Materials Project"}, {"formula": "SrCl2", "space_group": "Pnma", "share_of_atoms": 0.333, "formation_energy_eV_per_atom": -2.857, "structure_is_by_analogy": true}, {"formula": "MoCl3", "space_group": "P-31c", "share_of_atoms": 0.296, "formation_energy_eV_per_atom": -1.309, "structure_is_from": "the Materials Project"}], "energy_above_that_mixture_meV_per_atom": 42}, "structure": {"cell": {"a": 7.066, "c": 12.436}, "sites": [["K", "2b", 0, 0, 0], ["Sr", "2c", "1/3", "2/3", 0.25], ["Mo", "2d", "2/3", "1/3", 0.25], ["Cl", "12i", 0.0435, 0.3858, 0.6339]], "relaxed_in": "r²SCAN+U+rVV10 (U = 2.7 eV on Mo)", "before_relaxation": {"source": "a calculated one from the Alexandria database", "space_group": "P-31c", "cell": {"a": 7.095, "c": 13.298}, "sites": [["K", "2b", 0, 0, 0], ["Sr", "2c", "1/3", "2/3", 0.25], ["Mo", "2d", "2/3", "1/3", 0.25], ["Cl", "12i", 0.0465, 0.388, 0.641]]}}, "notes_on_the_results": {"notes": ["Through its 6 Cl, Sr shares edges with 3 Mo. Through its 6 Cl, Mo shares edges with 3 Sr. That count leaves out K.", "The SrCl₂ in the mixture lies 9 meV per atom below a measured form, which is in space group Fm-3m (COD 1541509).", "The magnetic order is undecided, since the lowest states are too close to rank with confidence. The spins lie 7.1 Å or more apart and hardly couple, so they would be paramagnetic at all but the lowest temperatures.", "The gap depends on the order: in r²SCAN+U+rVV10 and on the same k-points, another state, with opposed spins and no net moment, has a gap that is 0.08 eV wider.", "Occupations of the d shells' natural orbitals, out of 1 for each spin, with U = 2.7 eV on Mo: Mo, majority 0.99 × 3, 0.34 × 2 and minority 0.28 × 2, 0.09 × 3.", "The band gap is direct, at a point near k = (0.5, −0.22, 0.33). Both edges of the gap belong to the majority spin. The valence bands are as high at a point near k = (0.5, −0.11, 0.33), to within 0.01 eV. The conduction bands are as low at M, to within 0.01 eV. Here k is in the reciprocal axes of the conventional cell.", "The gap in r²SCAN+U+rVV10 may be too narrow, but a U on Mo or W can also open a gap in a crystal that is really a metal."]}, "run_times": {"relaxation_and_ground_state": ["The learned potential PET-MAD, first guess at the structure, which DFT may not use (18 atoms): 14 s on 4 vCPUs (AMD EPYC).", "r²SCAN+U+rVV10 single point, 4 runs (18 atoms, spin-polarised): from 29 s (18 k-points, light settings) to 37 s (32 k-points) on 4 vCPUs (Intel Xeon), summing to 2.2 min.", "r²SCAN+U+rVV10 single point, 6 runs (spin-polarised): from 15 s (18 atoms, 75 k-points) to 37 s (36 atoms, 16 k-points, light settings) on 16 vCPUs, summing to 2.4 min.", "r²SCAN+U+rVV10 relaxation (18 atoms, 32 k-points, spin-polarised, 6 steps): 30 s on 16 vCPUs (Intel Xeon).", "r²SCAN+U+rVV10 single point (18 atoms, 18 k-points, light settings): 35 s on 4 vCPUs (Intel Xeon).", "r²SCAN+U+rVV10 single point with band energies, 2 runs (18 atoms, 75 k-points, spin-polarised): 36 s (bands at 29 k-points) and 41 s (bands at 26 k-points) on 16 vCPUs (Intel Xeon).", "Together these used 79 vCPU-minutes."]}}